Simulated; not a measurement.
{"formula": "K3AlP2", "space_group": "P-1", "property": "point defect", "of": {"defect": "P vacancy", "site": ["P", "2i", 0.406, 0.4092, 0.9604]}, "method": {"name": "HSE06 supercell at one k-point, with the atoms held where r²SCAN+rVV10 left them after a search in PBEsol, and corrected for its size", "program": "VASP 6.6.1, with our DFT code for the band gap and the permittivities, and pydefect 0.10.1 for the correction", "known_error": "Seven anion vacancies' levels were 0.5 eV from measured ones on average."}, "caution": "Some of these results are doubtful; see the notes after them.", "structure": {"cell": {"a": 8.789, "b": 11.744, "c": 15.141, "alpha": 72.58, "beta": 73.25, "gamma": 71.86}, "sites": [["K", "2i", 0.0134, 0.3792, 0.0851], ["K", "2i", 0.0092, 0.425, 0.6597], ["K", "2i", 0.0367, 0.0813, 0.2432], ["K", "2i", 0.1552, 0.0842, 0.807], ["K", "2i", 0.1785, 0.9197, 0.4719], ["K", "2i", 0.2809, 0.2485, 0.8818], ["K", "2i", 0.31, 0.7624, 0.1821], ["K", "2i", 0.3222, 0.398, 0.194], ["K", "2i", 0.326, 0.6217, 0.482], ["K", "2i", 0.3371, 0.573, 0.7448], ["K", "2i", 0.4642, 0.9004, 0.6504], ["K", "2i", 0.4796, 0.1075, 0.0874], ["Al", "2i", 0.0927, 0.8574, 0.9912], ["Al", "2i", 0.1399, 0.2669, 0.4462], ["Al", "2i", 0.3434, 0.6114, 0.9904], ["Al", "2i", 0.3491, 0.2213, 0.5748], ["P", "2i", 0.0126, 0.7072, 0.6568], ["P", "2i", 0.0911, 0.6615, 0.1056], ["P", "2i", 0.1363, 0.1286, 0.5918], ["P", "2i", 0.1722, 0.0128, 0.0377], ["P", "2i", 0.2805, 0.7803, 0.8576], ["P", "2i", 0.3422, 0.3688, 0.4307], ["P", "2i", 0.406, 0.4092, 0.9604], ["P", "2i", 0.4954, 0.828, 0.318]], "relaxed_in": "r²SCAN+rVV10", "starting_structure": "a measured one from the Crystallography Open Database"}, "values": {"host_band_gap_eV": 1.41, "stable_charges": [3, 2, 1, 0], "further_charges_may_be_stable": true, "transition_levels": [{"charges": "+3/+2", "above_valence_band_eV": 0.27, "below_conduction_band_eV": 1.14}, {"charges": "+2/+1", "above_valence_band_eV": 0.71, "below_conduction_band_eV": 0.7}, {"charges": "+1/0", "above_valence_band_eV": 1.36, "below_conduction_band_eV": 0.04, "kind": "shallow donor"}]}, "ground_state": {"method": "r²SCAN+rVV10", "program": "our DFT code", "energy_above_hull_meV_per_atom": 0, "magnetic_order": "none"}, "notes_on_the_results": {"notes": ["Charges from +3 to +1 were calculated, in a supercell of 96 atoms whose images lie 12.3 Å apart. There, at one mean-value k-point, away from Γ, VASP relaxed nine defect structures with PBEsol, and then, with r²SCAN+rVV10, the best at each charge that the defect held. A relaxation stops, often at its first step in the second functional, once it is predicted to gain under 4 meV more in the first or 8 meV in the second, and that gain is counted. One that runs out of steps may have up to 50 meV left. The size correction (after Kumagai and Oba) uses a static permittivity of 8.7 to 13.0 by axis. Of three sites it is on the one that is lowest at a charge of +3, by 0.18 and 1.06 eV in PBEsol. Its other charges were started only there, and on another site its levels may differ. Of the eight sites that P has, only three were calculated.", "VASP then ran HSE06 on three of the defect's structures and on the perfect cell, with the atoms held. Those are the states that were stable in r²SCAN or might become so, and the hybrid hasn't tested any other charge. The valence-band top is the perfect cell's highest level, moved by r²SCAN's step from its k-point to the true top, and the gap of 1.4 eV is HSE06's by our DFT code.", "As the Fermi level rises through the gap, the defect's charge seems to go from +3 to +2, then +1, then 0. (+3/+2) lies 0.27 eV above the valence-band top and 1.14 eV below the conduction-band bottom. (+2/+1) lies 0.71 eV above the valence-band top and 0.70 eV below the conduction-band bottom. (+1/0) is shallow: no supercell had that charge, and a hydrogen-like model with a calculated band mass of 0.34 free-electron masses binds it by roughly 0.044 eV. No negative state was found to be stable in the gap.", "Counting from the valence-band top, the study from r²SCAN+rVV10's energies, in the same gap, has (+3/+2) at 0.19 eV; (+2/+1) at 0.71 eV; (+1/0) shallow, about 0.044 eV from the conduction-band bottom by a hydrogen-like model.", "At a charge of +3, its 2 nearest Al (at first 2.42 to 2.44 Å away) move about 0.45 Å outwards. At a charge of +2, with one unpaired electron and 53% of the atoms' spin on two K, three P and one Al, its 2 nearest Al (at first 2.42 to 2.44 Å away) move about 0.25 Å outwards. At a charge of +1, its 2 nearest Al (at first 2.42 to 2.44 Å away) move about 0.05 Å inwards.", "No run was made at a charge of 0, so a deeper state there isn't ruled out. No run was made at a negative charge, since the search stops where PBEsol shows no level of the defect's own for more electrons, so such a state isn't ruled out. That near the valence-band top, and at so high a charge, (+3/+2) may not lie in the gap at all, given the error of the correction for the cell's size. No search was made for a distortion that traps its electron on the host's atoms, and one so light is taken to stay free.", "The study in r²SCAN has these doubts, which the hybrid hasn't tested. A separate search, for the crystal's doping limits, found this defect lower, with a formation energy at the valence-band top of 2.51 eV at a charge of −1, though perhaps on another site. So a stable charge or a level may be missing or wrong here.", "A shallow level's depth isn't the hybrid's own, since the model takes its mass and permittivity from the study in r²SCAN. In the study in r²SCAN, the last hole at a charge of +3 is bound hardly more deeply, if at all, than one that traps itself in the perfect crystal, which gains perhaps 0.18 eV with its self-interaction avoided. So it may belong or pass to the host, and that charge may not be stable.", "The remaining notes are on the crystal's structure and ground state.", "An estimate puts this formula's other structure higher. It rests on a stored DFT result in our DFT code's r²SCAN, shifted by a fit to the scale of our DFT code's r²SCAN+rVV10. Only the shift depends on a structure that a learned potential relaxed.", "At its size, the gap in r²SCAN+rVV10 is typically 20 to 40% too narrow, by our tests, and can be under half the real one."]}, "run_times": {"this_property": ["Our DFT code, r²SCAN single point, 2 runs (48 atoms): 13 s (8 k-points) and 27 s (32 k-points) on 16 vCPUs (AMD EPYC).", "Our DFT code, r²SCAN single point with band energies, 3 runs (48 atoms): from 16 s (8 k-points, bands at 7 k-points) to 35 s (8 k-points, bands at 40 k-points) on 16 vCPUs, summing to 72 s.", "Our DFT code, HSE06 single point (48 atoms, 4 k-points): 3.8 min on 32 vCPUs (Intel Xeon).", "Our DFT code, r²SCAN DFPT Γ-point phonons, permittivity and Born charges with their ground state (48 atoms, 18 k-points, further k-points of its own for the field's response): 13 min on 16 vCPUs (Intel Xeon).", "pydefect, finite-size charge corrections, 15 runs: 2 to 4 s each on 4 vCPUs, summing to 34 s.", "Its runs, timed or not, include those on the perfect crystal, and the semilocal search for the defect's structures."]}}